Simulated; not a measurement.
{"formula": "TaFe6Al5", "space_group": "P2/m", "property": "magnetic ground state among collinear orders", "method": {"name": "r²SCAN", "program": "dft", "known_error": "On metals of V to Ni other than oxides and halides in our tests, it told rightly whether a magnet has a net moment or is an antiferromagnet in 82 of 96, made strong magnets' net moments 14% too large on average, and gave moments to 13 of 22 that have no magnetic order. Its competing phases and elements may have used any of our builds. Put on one zero, their energies agreed within 0.13 meV per atom in nine of ten, but about one magnetic run in fifty ended in another state."}, "notes": ["The moments are spins alone, and a site's is that within a sphere whose radius is about 0.4 of its atom's shortest bond.", "A label such as Fe1 counts that element's sites, in the structure's order.", "The values with spin–orbit coupling rest on a further run, with no atom moved and the spins started along c. All the others leave it out.", "r²SCAN puts the magnetic metals Cr, Fe and Co too low in energy beside many of their compounds, so one that has been made can seem unstable, most of all where that element is among its competing phases.", "Plain r²SCAN's moments in the antiferromagnetic metals that we tested were about right where the measured ones are large, but 1 to 2 μB too high where those are about 2 μB or less. Plain r²SCAN also gives moments, small or large, to many metals that have no magnetic order."], "caution": "Some of these results are doubtful; see the notes after them.", "structure": {"cell": {"a": 4.134, "b": 5.887, "c": 6.462, "beta": 106.21}, "sites": [["Ta", "1a", 0, 0, 0], ["Fe", "2j", 0.5, 0.2523, 0], ["Fe", "4o", 0.1412, 0.2531, 0.3493], ["Al", "1b", 0, 0.5, 0], ["Al", "2m", 0.3628, 0, 0.6758], ["Al", "2n", 0.3677, 0.5, 0.6799]], "relaxed_in": "r²SCAN", "starting_structure": "a calculated one from the Alexandria database"}, "values": {"magnetic_order": "antiferromagnetic", "kind_of_order_is_decided_in_this_method": true, "net_moment_μB_per_formula_unit": 0.0, "site_moments_μB": {"Fe1": [1.2, -1.2], "Fe2": [2.05, -2.05]}, "with_spin_orbit": {"sizes_of_spin_moments_μB": {"Fe": {"from": 1.19, "to": 2.05}}}, "without_it_on_the_same_k_points": {"sizes_of_spin_moments_μB": {"Fe": {"from": 1.19, "to": 2.05}}}, "list_of_orders": [{"order": "the ground state's order (spins opposed in half of the Fe2–Fe2 pairs at 2.79 Å, all at 2.91 Å, none of the Fe1–Fe1 pairs at 2.97 Å and half of the Fe1–Fe2 pairs at 3.00 Å)", "energy_meV_per_magnetic_atom": -37}, {"order": "spins opposed in none of the Fe2–Fe2 pairs at 2.79 Å, all at 2.91 Å, all of the Fe1–Fe1 pairs at 2.97 Å and none of the Fe1–Fe2 pairs at 3.00 Å", "energy_meV_per_magnetic_atom": -30}, {"order": "spins opposed in all of the Fe2–Fe2 pairs at 2.79 Å and none at 2.91 Å (2.0 μB on only 2/3 of the Fe)", "energy_meV_per_magnetic_atom": -23}, {"order": "spins opposed in none of the Fe2–Fe2 pairs at 2.79 Å, none at 2.91 Å, none of the Fe1–Fe1 pairs at 2.97 Å and all of the Fe1–Fe2 pairs at 3.00 Å", "energy_meV_per_magnetic_atom": 0}]}, "ground_state": {"method": "r²SCAN", "program": "dft", "energy_above_hull_meV_per_atom": 72}, "notes_on_the_results": {"notes": ["By their coarse meshes of k-points, the list's energies can be several meV off.", "The crystal's relaxation began in space group Cmmm with 12 atoms in the primitive cell, and didn't keep that symmetry.", "Spins are parallel out to 2.53 Å, and opposed in all of the Fe2–Fe2 pairs at 2.91 Å and in all of the Fe1–Fe1 pairs at 2.92 Å. The spins form (111) layers 1.3 Å apart, two up and two down.", "This is the lowest state found from 52 collinear starts. The list's distances and energies, per Fe, are from rougher runs with fewer k-points, on one structure from earlier in the search, far from the final one. With the two compared states relaxed and with the full k-points, this state lies 38 meV per Fe below the state whose large Fe spins are parallel. The list leaves out further states, from −19.1 up.", "In the relaxed state with parallel spins, an ion's moment is under half of its size here, so that difference isn't a coupling of the spins."]}}